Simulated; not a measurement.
{"formula": "As2Te3", "space_group": "P2_1/m", "property": "large polarons", "method": {"name": "r²SCAN+rVV10, by Fröhlich's model and Feynman's solution of it, from the band masses, the Born charges and the vibrations at Γ, with the response to a field in r²SCAN", "program": "dft", "known_error": "In our tests on six simple semiconductors and halides, the electrons' coupling lay within 20% of the value that follows from measurements in five (listed by Devreese, arXiv:cond-mat/0004497) and was half of it in CuCl (whose measured phonon we took from memory), and holes, edges of d or f bands and compounds of Pb, Bi or Po weren't tested."}, "notes": ["Spin–orbit coupling is left out. Where an edge is made of the levels of As or Te, other than s levels, it can change that carrier's mass severalfold, and the other values change with the mass.", "Masses are in electron masses, at the polar phonons' energy from each band edge, and α is the Fröhlich coupling. The model leaves out short-range forces, which can trap a carrier whatever its α.", "Here k is in the reciprocal vectors of the cell that is given.", "The remaining notes are on the crystal's structure and ground state.", "A real form can lie above another if it is made at high pressure or temperature. DFT can also misrank two forms, as r²SCAN puts rutile above anatase, and hcp Co above bcc.", "With spin–orbit coupling a gap in r²SCAN+rVV10 is usually too narrow, so it needn't be nearer the real one than the gap without."], "caution": "Some of these results are doubtful; see the notes after them.", "structure": {"cell": {"a": 7.008, "b": 16.234, "c": 10.328, "beta": 103.06}, "sites": [["As", "2e", 0.386, 0.25, 0.2093], ["As", "2e", 0.6016, 0.25, 0.8171], ["As", "4f", 0.1007, 0.1293, 0.821], ["As", "4f", 0.1053, 0.6209, 0.8076], ["As", "4f", 0.4005, 0.5091, 0.177], ["Te", "2a", 0, 0, 0], ["Te", "2e", 0.208, 0.25, 0.6577], ["Te", "2e", 0.7707, 0.25, 0.3475], ["Te", "2e", 0.9923, 0.25, 0.9927], ["Te", "4f", 0.2181, 0.0007, 0.6581], ["Te", "4f", 0.2716, 0.1243, 0.3479], ["Te", "4f", 0.2895, 0.6249, 0.342], ["Te", "4f", 0.4941, 0.1256, 0.993]], "relaxed_in": "r²SCAN+rVV10", "starting_structure": "a calculated one from the Materials Project"}, "values": {"electron_frohlich_coupling": null, "electron_polaron_binding_meV": null, "electron_polaron_mass_m_e": null, "hole_frohlich_coupling": null, "hole_polaron_binding_meV": null, "hole_polaron_mass_m_e": null, "mean_longitudinal_polar_phonon_meV": null}, "ground_state": {"method": "r²SCAN+rVV10", "program": "dft", "energy_above_hull_meV_per_atom": 16, "magnetic_order": "none"}, "notes_on_the_results": {"notes": ["A vibration at Γ is imaginary, at 62i cm⁻¹, so the crystal would distort. That vibration's kinetic energy is 82% As and 18% Te.", "ε∞ is 42.38. What follows is for the undistorted crystal, and leaves out any vibration that stays imaginary with the long wave's own field. By the others, 1/ε∞ − 1/ε₀, as a mean over directions, is 0.0219. The longitudinal polar modes that screen most lie between 8 and 20 meV. Of all this, only ε∞ counts as a value.", "Electrons, at a point near k = (0.1, 0.37, −0.41): the conductivity mass is 0.087, and α uses ⟨√m⟩² = 0.091. Summed over the polar modes, α is 0.22, and with a mean phonon of 14 meV the length √(ħ/2mω) is 55.1 Å. The polaron is bound by 3.0 meV, and its mass is 0.090. None of these numbers for the electrons counts as a value, since the crystal would distort, and since in r²SCAN+rVV10 another valley at a point near k = (0.19, 0, 0.33), or a flat stretch of the band, lies within 0.05 eV of their edge, and the model leaves that out.", "Holes, at a point near k = (0.14, 0.41, −0.48): the conductivity mass is 0.23, and α uses ⟨√m⟩² = 0.26. Summed over the polar modes, α is 0.36, and with a mean phonon of 14 meV the length √(ħ/2mω) is 32.2 Å. The polaron is bound by 5.1 meV, and its mass is 0.25. With the band's anisotropy, the coupling is taken to add to the polaron's mass as α = 0.42 would in a round band. By direction and band, the masses run from about 0.14 to 0.66 or more, so one mass stands for them only roughly. At 0.20 Å⁻¹ from this edge the band is still within 0.03 eV of it, where even the heaviest fitted mass would put it 0.24 eV away. So these carriers are heavier along that way than the model takes them to be, and their values are rough. Another valley at Γ, 0.13 eV further from the gap, is left out. None of these numbers for the holes counts as a value, since the crystal would distort.", "With so narrow a calculated gap, ε∞ and a light band's mass can be far off, and the polarons' values with them.", "The remaining notes are on the crystal's structure and ground state.", "The crystal lies 16 meV per atom above another structure of this formula, a measured one (COD 9017478) in space group C2/m, whose strongest bonds, judged by their lengths, form chains.", "The ground state's band edges weren't searched for again with spin–orbit coupling, so its gap with that may be too wide.", "In r²SCAN+rVV10, a gap as narrow as this crystal's is often half the real one, or less."]}, "run_times": {"this_property": ["r²SCAN+rVV10 finite-difference Γ-point phonons with their ground state (40 atoms, 40 k-points): 60 min on 16 vCPUs (AMD EPYC).", "r²SCAN DFPT permittivity and Born charges with their ground state (40 atoms, 40 k-points, 126-point k-mesh for the density and further k-points of its own for the field's response): 29 min on 32 vCPUs (Intel Xeon).", "r²SCAN+rVV10 single point with band energies, 7 runs (40 atoms, 24 k-points): from 24 s (bands at 1 k-point) to 6.4 min (bands at 393 k-points) on 16 vCPUs (AMD EPYC), summing to 16 min.", "Together these used 35 vCPU-hours."]}}